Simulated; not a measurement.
{"formula": "Ni2B", "space_group": "I4/mcm", "property": "core-level shift in X-ray photoemission", "of": {"line": "B 1s", "reference": "ZrB₂, in space group 191"}, "method": {"name": "r²SCAN without spin–orbit coupling, with a core electron lifted to the Fermi level on one atom in a supercell of 48 atoms, and the valence electrons relaxed (ΔSCF). Our own script subtracts the reference crystal's result", "program": "VASP 6.6.1", "known_error": "In our tests on 43 lines of metals it missed the measured shifts by 0.3 eV on average, and Pd's and Pt's in intermetallics were about 0.6 too high."}, "notes": ["A positive shift is a higher binding energy than the reference's. The initial-state part is from the level's depth in the ground state, and the screening part is positive where the hole is screened less well than in the reference. Satellites, vibrations and surfaces are left out.", "The level's depth is from the crystal's own cell, and the screening part from two runs of the supercell with the same settings, with the hole and without. There the hole's atom is a species of its own, and the others may have softer PAW files.", "The reference was calculated at its measured structure."], "caution": "The crystal's structure or ground state is in some doubt; see the notes after the results.", "values": {"binding_energy_from_the_fermi_level_eV": 188.46, "binding_energy_shift_eV": 0.56, "initial_state_part_eV": 0.84, "screening_part_eV": -0.28, "counted_from": "the Fermi level", "reference_counted_from": "the Fermi level"}, "structure": {"cell": {"a": 4.927, "c": 4.215}, "sites": [["Ni", "8h", 0.169, 0.669, 0], ["B", "4a", 0, 0, 0.25]], "relaxed_in": "r²SCAN", "starting_structure": "a measured one from the Crystallography Open Database"}, "ground_state": {"method": "r²SCAN", "program": "our DFT code", "energy_above_hull_meV_per_atom": 0, "magnetic_order": "none"}, "notes_on_the_results": {"notes": ["The remaining notes are on the crystal's structure and ground state.", "Learned potentials relaxed some other structures of this formula and put them higher, and DFT didn't calculate them, so one may still be lower."]}, "run_times": {"this_property": ["VASP, r²SCAN ground state with its core levels, 2 runs: 29 s (3 atoms, 8,379 k-points) and 52 s (6 atoms, 12×12×12 k-mesh) on 16 vCPUs (AMD EPYC).", "VASP, r²SCAN ΔSCF core-level binding energy from a ground state and a core-hole run, 2 runs: 7.7 min (48 atoms, 4×4×4 k-mesh) and 12 min (81 atoms, 48 k-points) on 16 vCPUs (AMD EPYC).", "Together these used 5.7 vCPU-hours.", "Its runs, timed or not, include those on its reference."]}}